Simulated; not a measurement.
{"film": "organosilicate glass (SiCOH) with CH₂ as a quarter of its bridges", "guest": "Cr", "method": "Plane-wave PAW DFT in our DFT code, at Γ, in fixed periodic cells with one added atom of the guest. Many starts were proposed by a learned potential, and r²SCAN found every structure here, with a cutoff of 330 eV, coarse grids and a held total spin. Energies are single points at those structures, with a free spin and the program's search for lower electronic states, in r²SCAN, r²SCAN+rVV10 and PBEsol at 570 eV, and in HSE06 and DD-PBE0 at 510 eV. (The cutoffs are smooth, and the program's warnings quote their upper ends, 10% higher.) Another method may prefer another site, spin or path than r²SCAN's. DD-PBE0 is PBE0 with 1/ε∞ of exact exchange, here 0.44. A full shell with a wide gap was tested for a magnetic state only in r²SCAN. There is no spin–orbit coupling, and no thermal or zero-point term. A cell's highest filled and lowest empty Kohn–Sham levels are given where they lie at the guest, shifted for its images, which can put them outside the gap.", "cells": "The film is modelled by 5 periodic cells, with no surface, which were chosen from 12 for a low energy and a wide gap. Each was built from chosen groups, with no dangling bond, by Wooten, Winer and Weaire's bond switching on our own rough springs, at a chosen 1.75 g/cm³, so its chemistry is assumed, and a deposited film has more defects. The learned potential PET-MAD-S 1.6 then relaxed each, with or without a brief anneal, and kept whichever of 50 or more local disturbances lowered it, and r²SCAN+rVV10 relaxed it to zero stress. This record uses 3 of them.", "check_against_measurements": "We found no measured energy of solution or charge level to check these against. Ten ions' bonds in silica, two silicate glasses and As₂Se₃ were a mean of 3.7% from those in X-ray absorption, and mostly too long, which missed our mark of 3%. The measured ions have compensating charges nearby, which these lack, and six are in a glass of another composition.", "known_errors": "Cells scatter by a median 0.14 eV, and in 10 trials another seed's first search moved the stablest energy by a mean of 0.15 eV (each about 6% of a typical one), and at worst by 0.65 eV. In cells four times as large, 9 energies at charge +1 moved by a mean of 0.02 eV (about 1%), 16 at +2 by 0.10 eV (2%), and 10 at higher charges by 0.25 eV (5%), and at worst by 0.53 eV. About a tenth of charged sites have a potential that is centred away from the guest, and can be further off. VASP's r²SCAN, at the same structures, differed from 21 energies of solution by a mean of 0.04 eV (1.5%). A search twice as hard found a site over 0.1 eV lower for 16 of 81 charges, and ended that much higher for 3. Real films have rarer and deeper sites, and other defects, than a few small cells do, and their density may differ.", "film_alone": {"atoms_in_a_cell": {"Si": 32, "C": 16, "O": 48, "H": 32}, "density_g_per_cm3": 1.85, "r²SCAN_permittivity_at_Γ_as_a_median_of_three_cells": {"static": 3.51, "optical": 2.25}, "gap_at_Γ_eV": {"r²SCAN": 5.6, "r²SCAN+rVV10": 5.43, "PBEsol": 5.04, "HSE06": 6.34, "DD-PBE0": 8.67}}, "definitions": "An energy of solution is that of moving one atom from its own crystal (antiferromagnetic bcc Cr, relaxed in each semilocal method on a dense mesh), or from the vacuum, to the lowest site found in a cell. Any electrons go to or from the middle of that method's gap. A real contact sets another Fermi level, and each eV higher adds the charge × 1 eV, so a negative energy needn't mean that the metal dissolves. A charge is the whole cell's, and needn't be the guest's oxidation state. Its images are corrected by Kumagai and Oba's scheme. Charges from 0 to +3 were tried. A learned potential relaxed over 100 starts in a cell, in its voids and its bonds, and at each charge r²SCAN relaxed the lowest few and some others. The guest replaces no atom, so a slow reaction with the film could end lower. A charge has values only if r²SCAN leaves no loose electron, hole or spin in the film in at least half of the cells, though the film's own bonds may take up or give a pair of electrons. A level under 0 or over the gap lies in a band. Two of the film's atoms count as bonded up to 0.33 Å over their covalent radii's sum, unless both are Si, Ge, B or P and they share two or more N, O or C neighbours. A bond is listed as broken or made only if their distance also changes by over 0.5 Å, and a metal's contacts with metals, Si or Ge aren't listed.", "stablest_charge_at_mid-gap": {"r²SCAN": "+1", "r²SCAN+rVV10": "+1", "PBEsol": "+1", "HSE06": "+1", "DD-PBE0": "+1"}, "its_mean_energy_of_solution_eV": {"from_its_crystal": {"r²SCAN": 2.21, "r²SCAN+rVV10": 2.12, "PBEsol": 3.28}, "from_the_free_atom": {"r²SCAN": -1.28, "r²SCAN+rVV10": -1.63, "PBEsol": -1.47, "HSE06": -1.25, "DD-PBE0": -1.51}}, "references'_moments_μB": {"the_free_atom": 6.0, "an_atom_of_its_crystal": {"r²SCAN": 2.4, "r²SCAN+rVV10": 2.4, "PBEsol": 0.0}}, "mean_charge_levels_over_the_valence_edge_eV": {"r²SCAN": {"+3/+2": -1.52, "+2/+1": 1.13, "+1/0": 3.01}, "r²SCAN+rVV10": {"+3/+2": -1.49, "+2/+1": 1.13, "+1/0": 3.0}, "PBEsol": {"+3/+2": -1.34, "+2/+1": 1.05, "+1/0": 2.66}, "HSE06": {"+3/+2": -1.38, "+2/+1": 1.79, "+1/0": 3.75}, "DD-PBE0": {"+3/+2": -0.46, "+2/+1": 3.23, "+1/0": 5.23}}, "methods_agree_on": {"the_stablest_charge": true, "the_sign_from_its_crystal": true, "the_sign_from_the_free_atom": true}, "by_charge": {"0": {"mean_from_its_crystal_eV": {"r²SCAN": 2.43, "r²SCAN+rVV10": 2.4, "PBEsol": 3.42}, "mean_from_the_free_atom_eV": {"r²SCAN": -1.06, "r²SCAN+rVV10": -1.35, "PBEsol": -1.33, "HSE06": -0.67, "DD-PBE0": -0.62}, "r²SCAN_lowest_sites": {"cell 1": {"from_its_crystal_eV": 2.26, "film's_bonds_changed": {"broken": {"C–H": 1}}, "neighbours_Å": "H 1.67, C 2.16, O 2.18, O 2.34", "guest's_Bader_charge_e": 1.15, "cell's_moment_μB": 4.0, "guest's_Hirshfeld_moment_μB": 3.86, "highest_filled_level": {"over_the_film's_valence_edge_eV": 2.25, "share_on_the_guest": 0.88}, "lowest_empty_level": {"over_the_film's_valence_edge_eV": 5.16, "share_on_the_guest": 0.52}, "atoms_within_3.6_Å_of_the_guest_xyz": "H 1.52 0.57 0.43; C 0.48 -1.86 -0.99; O -1.93 -0.82 -0.60; O -1.04 1.88 0.92; H 1.22 -1.69 -1.79; Si -1.20 -2.01 -1.58; O -0.21 2.79 -1.36; O -2.80 0.10 1.68; Si -0.51 3.26 0.17; Si -3.20 -0.89 0.44; Si -2.15 1.54 2.12; Si 1.01 -3.28 0.02; O 0.33 -3.21 1.52"}, "cell 2": {"from_its_crystal_eV": 2.41, "film's_bonds_changed": {"broken": {"C–H": 1}}, "neighbours_Å": "H 1.64, C 2.11, O 2.19, O 2.28", "guest's_Bader_charge_e": 1.15, "cell's_moment_μB": 4.0, "guest's_Hirshfeld_moment_μB": 3.77, "highest_filled_level": {"over_the_film's_valence_edge_eV": 2.41, "share_on_the_guest": 0.86}, "lowest_empty_level": {"over_the_film's_valence_edge_eV": 5.44, "share_on_the_guest": 0.43}, "atoms_within_3.6_Å_of_the_guest_xyz": "H -0.21 1.52 -0.57; C -1.46 -0.92 -1.22; O 1.45 0.84 1.42; O -0.20 -2.12 0.83; H -2.42 -0.42 -1.13; O 2.52 -1.03 -0.68; Si -1.28 -2.51 -0.41; Si 0.99 0.30 2.90; Si -0.85 -0.99 -2.91; O -0.57 0.72 3.08; Si 2.34 2.10 0.76; O 2.77 1.59 -0.72; H -2.99 0.30 1.41; Si 0.92 -2.60 1.92; O 1.17 -1.31 2.87; O 0.54 -1.90 -2.94; O -0.39 0.45 -3.55"}, "cell 3": {"from_its_crystal_eV": 2.61, "film's_bonds_changed": {"broken": {"C–H": 1}}, "neighbours_Å": "H 1.67, C 2.10, O 2.14", "guest's_Bader_charge_e": 1.11, "cell's_moment_μB": 4.0, "guest's_Hirshfeld_moment_μB": 3.9, "highest_filled_level": {"over_the_film's_valence_edge_eV": 2.2, "share_on_the_guest": 0.88}, "lowest_empty_level": {"over_the_film's_valence_edge_eV": 4.51, "share_on_the_guest": 0.57}, "atoms_within_3.6_Å_of_the_guest_xyz": "H -1.44 0.63 -0.54; C -0.52 -1.96 0.56; O 1.89 -0.88 0.50; H -0.50 -2.37 -0.46; Si 1.13 -2.23 1.30; H -2.71 1.62 0.73; O 2.10 2.48 0.08; Si 3.38 -0.83 -0.18; Si -2.01 -2.53 1.40; O -0.27 3.51 0.65; H -3.47 -0.89 0.30"}}}, "+1": {"mean_from_its_crystal_eV": {"r²SCAN": 2.21, "r²SCAN+rVV10": 2.12, "PBEsol": 3.28}, "mean_from_the_free_atom_eV": {"r²SCAN": -1.28, "r²SCAN+rVV10": -1.63, "PBEsol": -1.47, "HSE06": -1.25, "DD-PBE0": -1.51}, "r²SCAN_lowest_sites": {"cell 1": {"from_its_crystal_eV": 2.11, "charge_correction_in_that_eV": 0.45, "film's_bonds_changed": "none", "neighbours_Å": "O 2.06, O 2.06, O 2.62", "guest's_Bader_charge_e": 0.9, "cell's_moment_μB": 5.0, "guest's_Hirshfeld_moment_μB": 4.54, "highest_filled_level": {"over_the_film's_valence_edge_eV": 1.6, "share_on_the_guest": 0.81}, "atoms_within_3.6_Å_of_the_guest_xyz": "O 0.85 1.87 0.00; O -0.78 -1.82 0.58; O -0.01 1.21 2.32; H 1.97 -2.11 0.49; Si 0.57 2.50 1.52; Si -0.10 -3.07 -0.33; H -2.34 1.77 -1.04; O -1.94 -0.75 -2.40; Si -2.05 -1.79 1.67; H -0.97 2.63 -1.71; O -0.37 -2.73 -1.88; O -1.61 -0.77 2.85; Si 1.99 2.63 -0.98; C -1.90 2.12 -1.98; C 1.67 -3.10 0.11; Si -1.57 0.68 -3.10; O -0.02 0.50 -3.54"}, "cell 2": {"from_its_crystal_eV": 2.4, "charge_correction_in_that_eV": 0.47, "film's_bonds_changed": "none", "neighbours_Å": "O 2.08, O 2.09", "guest's_Bader_charge_e": 0.9, "cell's_moment_μB": 5.0, "guest's_Hirshfeld_moment_μB": 4.58, "highest_filled_level": {"over_the_film's_valence_edge_eV": 0.87, "share_on_the_guest": 0.78}, "lowest_empty_level": {"over_the_film's_valence_edge_eV": 4.04, "share_on_the_guest": 0.41}, "atoms_within_3.6_Å_of_the_guest_xyz": "O -1.40 -0.84 -1.30; O 1.55 0.15 1.40; H 1.99 1.48 -1.17; H -1.86 -1.47 1.61; H 2.27 -1.34 -1.18; Si 2.47 -1.25 1.20; H -2.12 2.11 0.70; Si -1.93 -2.33 -0.70; O 1.40 -2.44 1.45; O -0.07 0.44 -3.14; Si 1.20 0.72 2.94; O 0.20 1.93 2.63; Si -1.35 -0.54 -2.95; O -0.56 -3.23 -0.72; C 3.14 -1.22 -0.51; C -2.51 -2.16 1.05"}, "cell 3": {"from_its_crystal_eV": 2.13, "charge_correction_in_that_eV": 0.45, "film's_bonds_changed": "none", "neighbours_Å": "O 2.23, O 2.31, O 2.57", "guest's_Bader_charge_e": 0.93, "cell's_moment_μB": 5.0, "guest's_Hirshfeld_moment_μB": 4.58, "highest_filled_level": {"over_the_film's_valence_edge_eV": 1.93, "share_on_the_guest": 0.84}, "atoms_within_3.6_Å_of_the_guest_xyz": "O 0.95 -1.71 -1.06; O -1.51 0.63 1.63; O 1.36 1.64 -1.44; H -1.74 -1.81 -1.00; O 0.87 0.69 2.53; H -0.37 -2.15 1.83; O -1.05 2.48 -1.02; Si 0.18 -3.10 -0.38; H 1.35 -2.35 1.56; Si -0.65 1.04 2.98; C 0.38 -2.86 1.47; Si 0.25 2.74 -1.97; C -1.55 -2.89 -1.07; Si 2.41 -1.73 -1.87; Si -3.17 0.65 1.35; H -3.35 0.46 -1.03"}}}, "+2": {"mean_from_its_crystal_eV": {"r²SCAN": 3.88, "r²SCAN+rVV10": 3.7, "PBEsol": 4.75}, "mean_from_the_free_atom_eV": {"r²SCAN": 0.39, "r²SCAN+rVV10": -0.05, "PBEsol": 0.0, "HSE06": 0.13, "DD-PBE0": -0.41}, "r²SCAN_lowest_sites": {"cell 1": {"from_its_crystal_eV": 3.68, "charge_correction_in_that_eV": 1.81, "film's_bonds_changed": "none", "neighbours_Å": "O 2.07, O 2.10, O 2.15, O 2.16", "guest's_Bader_charge_e": 1.5, "cell's_moment_μB": 4.0, "guest's_Hirshfeld_moment_μB": 3.78, "lowest_empty_level": {"over_the_film's_valence_edge_eV": 0.58, "share_on_the_guest": 0.77}, "atoms_within_3.6_Å_of_the_guest_xyz": "O -0.47 1.99 0.33; O -1.96 0.15 0.76; O -0.06 -2.12 -0.32; O 1.97 0.45 -0.76; Si -2.14 1.80 0.39; Si 1.25 -2.51 -1.27; Si -2.08 -0.61 2.29; Si 0.76 3.16 0.32; O 1.20 -1.59 -2.59; O 2.51 -2.08 -0.36; Si 3.23 -0.62 -0.29; H -0.25 -2.13 2.61; C -1.25 -2.25 2.18; Si 2.29 1.84 -1.76; O 1.28 2.99 -1.20; Si -0.90 -3.29 0.68; O 1.24 1.03 3.13; O -1.32 0.45 3.25; O -2.79 1.88 -1.08; O 1.92 2.71 1.32"}, "cell 2": {"from_its_crystal_eV": 4.41, "charge_correction_in_that_eV": 1.81, "film's_bonds_changed": "none", "neighbours_Å": "O 2.00, O 2.06, O 2.17, O 2.18", "guest's_Bader_charge_e": 1.49, "cell's_moment_μB": 4.0, "guest's_Hirshfeld_moment_μB": 3.77, "lowest_empty_level": {"over_the_film's_valence_edge_eV": 0.21, "share_on_the_guest": 0.76}, "atoms_within_3.6_Å_of_the_guest_xyz": "O -1.39 0.50 1.34; O 1.40 -0.20 -1.50; O -1.99 -0.19 -0.84; O 0.95 0.86 1.76; Si -2.68 0.75 0.33; Si -0.48 1.43 2.39; Si 0.73 -0.82 -2.99; Si 3.04 -0.33 -1.01; Si 2.64 0.71 1.93; C -0.78 0.25 -3.31; H -0.53 1.29 -3.12; Si -2.34 -0.29 -2.50; O 0.33 -2.33 -2.57; C 3.33 1.03 0.24; H 1.46 3.19 -0.24; O -2.77 2.23 -0.25; O -0.71 2.93 1.93; O 3.14 -1.75 -0.21"}, "cell 3": {"from_its_crystal_eV": 3.55, "charge_correction_in_that_eV": 1.7, "film's_bonds_changed": "none", "neighbours_Å": "O 2.03, O 2.05, O 2.16, H 2.17, O 2.29, O 2.58", "guest's_Bader_charge_e": 1.51, "cell's_moment_μB": 4.0, "guest's_Hirshfeld_moment_μB": 3.67, "highest_filled_level": {"over_the_film's_valence_edge_eV": -0.89, "share_on_the_guest": 0.79}, "lowest_empty_level": {"over_the_film's_valence_edge_eV": 0.79, "share_on_the_guest": 0.75}, "atoms_within_3.6_Å_of_the_guest_xyz": "O -0.49 0.57 -1.88; O 0.84 -0.58 1.78; O 0.88 -1.79 -0.81; H -1.49 1.12 1.11; O 1.28 1.77 -0.68; O -1.54 -2.05 -0.21; C -1.66 0.71 2.12; Si 1.01 1.28 -2.27; Si -0.45 -0.48 2.89; Si -0.22 -2.96 -0.46; O 2.94 -0.67 0.21; Si 2.47 -1.37 -1.19; Si 2.52 -0.81 1.77; Si -2.06 0.72 -2.47; C 2.24 -0.09 -2.52; O -2.91 1.35 -1.25; Si 1.63 3.13 0.19; H -1.66 1.62 2.73"}}}, "+3": {"mean_from_its_crystal_eV": {"r²SCAN": 8.2, "r²SCAN+rVV10": 7.9, "PBEsol": 8.61}, "mean_from_the_free_atom_eV": {"r²SCAN": 4.71, "r²SCAN+rVV10": 4.15, "PBEsol": 3.86, "HSE06": 4.68, "DD-PBE0": 4.39}, "r²SCAN_lowest_sites": {"cell 1": {"from_its_crystal_eV": 8.06, "charge_correction_in_that_eV": 3.99, "film's_bonds_changed": "none", "neighbours_Å": "O 1.93, O 2.03, O 2.05, O 2.05, O 2.09, O 2.12", "guest's_Bader_charge_e": 1.89, "cell's_moment_μB": 3.0, "guest's_Hirshfeld_moment_μB": 2.76, "lowest_empty_level": {"over_the_film's_valence_edge_eV": -1.66, "share_on_the_guest": 0.73}, "atoms_within_3.6_Å_of_the_guest_xyz": "O 1.57 0.10 -1.13; O -0.88 1.37 -1.22; O 1.10 1.54 0.79; O -2.01 -0.04 0.42; O -0.67 -1.96 -0.27; O 0.46 -0.42 2.03; Si -2.05 -1.69 0.68; Si 2.19 1.61 -0.53; Si -2.45 1.28 -0.56; Si 1.02 1.12 2.44; O -1.65 -1.93 2.19; O 1.68 -2.94 0.30; Si -0.27 -1.61 2.99; Si 2.09 -0.52 -2.64; Si 0.26 -3.43 -0.27; Si -0.26 2.82 -1.98"}, "cell 2": {"from_its_crystal_eV": 8.79, "charge_correction_in_that_eV": 3.93, "film's_bonds_changed": "none", "neighbours_Å": "O 1.91, O 1.92, O 2.00, O 2.00, O 2.10", "guest's_Bader_charge_e": 1.86, "cell's_moment_μB": 3.0, "guest's_Hirshfeld_moment_μB": 2.76, "lowest_empty_level": {"over_the_film's_valence_edge_eV": -2.11, "share_on_the_guest": 0.73}, "atoms_within_3.6_Å_of_the_guest_xyz": "O -1.74 0.63 -0.45; O -0.46 -1.84 -0.29; O 0.90 0.36 -1.75; O -0.78 0.44 1.79; O 1.84 -1.01 0.03; Si 2.42 0.19 -1.02; Si -2.32 0.83 1.15; Si 1.08 -2.53 -0.10; O 2.53 1.49 -0.10; H 1.20 2.20 1.84; Si -2.54 -0.14 -1.80; O -1.33 -0.26 -2.86; Si 0.30 0.49 3.24; Si 0.12 0.31 -3.28; Si -2.00 -2.74 -0.52; O 1.06 -0.94 3.18; O -2.89 -1.57 -1.18; O 0.82 3.46 0.10"}, "cell 3": {"from_its_crystal_eV": 7.74, "charge_correction_in_that_eV": 3.8, "film's_bonds_changed": "none", "neighbours_Å": "O 1.99, O 2.00, O 2.01, H 2.02, O 2.15, O 2.19", "guest's_Bader_charge_e": 1.85, "cell's_moment_μB": 3.0, "guest's_Hirshfeld_moment_μB": 2.85, "lowest_empty_level": {"over_the_film's_valence_edge_eV": -1.98, "share_on_the_guest": 0.69}, "atoms_within_3.6_Å_of_the_guest_xyz": "O -0.44 0.60 -1.85; O 1.01 -1.55 -0.76; O 0.97 -0.44 1.71; H -1.53 1.06 0.80; O -1.31 -1.71 -0.12; O 1.22 1.74 -0.54; C -1.47 0.85 1.90; Si 1.06 1.35 -2.21; Si -0.06 -2.79 -0.41; Si -0.31 -0.30 2.83; Si 2.65 -1.23 -1.18; O 3.14 -0.55 0.22; H -1.32 1.86 2.29; Si 2.68 -0.68 1.76; Si -2.03 0.83 -2.46; O -2.83 1.49 -1.21; C 2.37 0.06 -2.49; O -1.00 -1.73 2.98"}}}}, "run_times": ["the guest's starting places, by geometry alone, 3 runs: 10 to 11 s each on 4 vCPUs (AMD EPYC 9755).", "relaxations with a learned potential, and not DFT, 24 runs (129 atoms): 6 to 27 s each on one shared H100.", "relaxations at each charge, in r²SCAN at the searches' cutoff, in our DFT code, 3 runs (129 atoms): 261 to 286 s each on one H100.", "single points in r²SCAN, then r²SCAN+rVV10, then PBEsol, with the search for lower states, in our DFT code, 15 runs (128 to 129 atoms): 62 to 353 s each on 8 vCPUs (AMD EPYC, AMD EPYC 9755).", "single points in HSE06, then DD-PBE0, with the search for lower states, in our DFT code, 3 runs (128 atoms): 14 to 16 s each on one H200.", "single points in HSE06, then DD-PBE0, with the search for lower states, in our DFT code, 12 runs (129 atoms): 30 to 53 s each on one H100.", "relaxations of the film with the guest taken out, in r²SCAN at the searches' cutoff, in our DFT code, 3 runs (128 atoms): 279 to 373 s each on 4 vCPUs (AMD EPYC 9755).", "the free atom in r²SCAN, in our DFT code (1 atoms): 26 s on 8 vCPUs (AMD EPYC).", "the free atom in r²SCAN+rVV10, in our DFT code (1 atoms): 35 s on 8 vCPUs (AMD EPYC).", "the free atom in PBEsol, in our DFT code (1 atoms): 19 s on 8 vCPUs (AMD EPYC).", "the free atom in HSE06, in our DFT code (1 atoms): 29 s on 8 vCPUs (AMD EPYC).", "the free atom in DD-PBE0, in our DFT code (1 atoms): 81 s on 8 vCPUs (AMD EPYC 9755).", "the guest's own crystal, relaxed in r²SCAN, in our DFT code (2 atoms): 11 s on 8 vCPUs (AMD EPYC).", "the guest's own crystal, relaxed in r²SCAN+rVV10, in our DFT code (2 atoms): 11 s on 8 vCPUs (AMD EPYC).", "the guest's own crystal, relaxed in PBEsol, in our DFT code (2 atoms): 16 s on 8 vCPUs (AMD EPYC)."]}